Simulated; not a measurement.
{"formula": "CaNi3Zn2", "space_group": "P6/mmm", "property": "relaxed structure and formation energy", "method": {"name": "r²SCAN", "program": "dft", "known_error": "On alloys and other crystals with few anions or none in our tests, it missed measured formation enthalpies by 0.05 eV per atom and volumes by 1.5% on average. Its competing phases and elements may have used any of our builds. Put on one zero, their energies agreed within 0.13 meV per atom in nine of ten, but about one magnetic run in fifty ended in another state."}, "notes": ["A learned potential took the relaxation's first steps, and DFT finished it. No distortion of lower symmetry was looked for, except any that an order of spins or orbitals brings, so the crystal may be unstable against one.", "The hull is built from a list of measured and predicted phases of these elements, in the same method. Most of those were relaxed by a learned potential and then loosely by DFT, which in a few left the potential's cell as it was.", "In our tests the cohesive energies of 22 transition metals missed by 0.4 eV per atom on average, and a compound carries its elements' errors in proportion.", "The states at the Fermi level are averaged over about 0.1 eV.", "The formation energy is relative to fcc Ca, ferromagnetic fcc Ni and hcp Zn.", "Our list of phases has no other structure of this formula, so none was compared."], "structure": {"cell": {"a": 5.115, "c": 3.851}, "sites": [["Ca", "1a", 0, 0, 0], ["Ni", "3g", 0.5, 0, 0.5], ["Zn", "2c", "1/3", "2/3", 0]], "relaxed_in": "r²SCAN", "before_relaxation": {"source": "a calculated one from the Open Quantum Materials Database", "space_group": "P6/mmm", "cell": {"a": 5.165, "c": 3.891}, "sites": [["Ca", "1a", 0, 0, 0], ["Ni", "3g", 0.5, 0, 0.5], ["Zn", "2c", "1/3", "2/3", 0]]}}, "values": {"formation_energy_eV_per_atom": -0.251, "energy_above_hull_meV_per_atom": 0, "cohesive_energy_eV_per_atom": 3.42, "band_gap_eV": 0.0, "states_at_fermi_level_per_eV_per_atom": 0.53, "unenhanced_sommerfeld_coefficient_mJ_per_K2_per_mol_of_atoms": 1.25, "density_g_per_cm3": 6.6, "volume_Å3_per_atom": 14.54, "magnetic_order": "none", "dimensions_of_bonding": 3, "is_polar": false, "nearest_neighbours_Å": {"Ni–Zn": 2.43, "Ca–Zn": 2.95}, "neighbours": {"Ca": "6 Zn at 2.95 Å and 12 Ni at 3.20 Å", "Ni": "4 Zn at 2.43 Å, 4 Ni at 2.56 Å and 4 Ca at 3.20 Å [icosahedron]", "Zn": "6 Ni at 2.43 Å, 3 Ca at 2.95 Å and 3 Zn at 2.95 Å"}, "shortest_distances_of_other_pairs_Å": {"Ca–Ca": 3.85}, "lowest_mixture_of_other_formulas": [{"formula": "Ca3Ni7Zn2", "space_group": "R-3m", "share_of_atoms": 0.5, "formation_energy_eV_per_atom": -0.195, "structure_is_from": "Alexandria"}, {"formula": "NiZn", "space_group": "P4/mmm", "share_of_atoms": 0.25, "formation_energy_eV_per_atom": -0.254, "structure_is_from": "the Materials Project"}, {"formula": "CaNi2Zn3", "space_group": "P6/mmm", "share_of_atoms": 0.25, "formation_energy_eV_per_atom": -0.31, "structure_is_from": "the Materials Project"}], "energy_above_that_mixture_meV_per_atom": -12}, "notes_on_the_results": {"notes": ["The relaxed crystal is itself among the listed phases, one from OQMD.", "No lower state came from starting with parallel or opposed spins."]}, "run_times": {"relaxation_and_ground_state": ["The learned potential PET-OMat, first guess at the structure, which DFT may not use (6 atoms): 15 s on 4 vCPUs (Intel Xeon).", "r²SCAN single point, 14 runs: from 4 s (6 atoms, 490 k-points, light settings) to 37 s (12 atoms, 216 k-points, spin-polarised, light settings) on 4 vCPUs, summing to 2.7 min.", "r²SCAN relaxation (6 atoms, 640 k-points, 6 steps): 15 s on 4 vCPUs (Intel Xeon Platinum 8488C).", "r²SCAN single point with band energies (6 atoms, 640 k-points, bands at 213 k-points): 27 s on 4 vCPUs (AMD EPYC 7R43).", "Together these used 15 vCPU-minutes."]}}